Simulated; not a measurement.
{"formula": "CePt", "space_group": "Cmcm", "property": "relaxed structure and ground state", "method": {"name": "LDA", "program": "dft", "in_general": "The crystal is relaxed with density functional theory in a plane-wave PAW code, using LDA, the local density approximation, with spin. DFT starts from a learned potential's guess (PET-MAD or PET-OMat) where that lies near the starting structure, and from the starting structure too where the guess goes far. A few collinear magnetic orders are tried wherever a moment survives, and the relaxation keeps the starting symmetry unless such an order lowers it. All this is at 0 K, for perfectly ordered crystals, without zero-point energy, spin–orbit coupling, a Hubbard U or long-range dispersion forces.", "caveats": ["Its PAW files were made for PBE, and in tests two programs' LDA formation energies typically differed by 0.01 eV per atom, and by 0.02 in oxides."]}, "notes": ["Ce's 4f electrons are in the valence. Functionals often place such levels poorly, and we haven't tested LDA on them."], "caution": "Some of these results are doubtful; see the notes after them.", "structure": {"cell": {"a": 3.777, "b": 10.845, "c": 4.297}, "sites": [["Ce", "4c", 0, 0.1365, 0.25], ["Pt", "4c", 0, 0.4053, 0.25]], "relaxed_in": "LDA", "starting_structure": "a measured one from the Crystallography Open Database", "before_relaxation": {"space_group": "Cmcm", "cell": {"a": 3.884, "b": 10.845, "c": 4.516}, "sites": [["Ce", "4c", 0, 0.1362, 0.25], ["Pt", "4c", 0, 0.414, 0.25]]}}, "values": {"volume_Å3_per_atom": 22.0, "density_g_per_cm3": 12.65, "formation_energy_eV_per_atom": -0.942, "band_gap_eV": 0.0, "magnetic_order": "ferromagnetic", "net_spin_moment_μB_per_formula_unit": 0.3, "largest_atomic_spin_moment_μB": 0.27}, "measured": ["Measured at an unlisted temperature: a = 3.884 Å, b = 10.845 Å and c = 4.516 Å (Blanco et al., Journal of Magnetism and Magnetic Materials 108, 51, 1992; COD 1539783). The relaxed volume is 7.5% smaller. In the measured cell, the relaxed fractional coordinates put every atom within 0.10 Å of its measured place."], "notes_on_the_results": {"notes": ["Relaxed CePt: space group Cmcm, 4 atoms in the primitive cell, 22.00 Å³ per atom, 12.65 g/cm³", "Neighbours: Ce has 7 Pt (4 at 2.90, 1 at 2.91 and 2 at 3.14 Å) and 8 Ce (2 at 3.66, 4 at 3.77 and 2 at 3.78 Å). Pt has 7 Ce (4 at 2.90, 1 at 2.91 and 2 at 3.14 Å) and 2 Pt at 2.97 Å.", "Formation energy: −0.942 eV per atom, from fcc Ce (space group Fm-3m) and fcc Pt (space group Fm-3m).", "Magnetism: undecided, since the lowest states are too close to rank with confidence. One has no moments, and the results here are for another, which is ferromagnetic, with a net moment of 0.30 μB per formula unit (μ₀M = 0.080 T). The moments within atomic spheres, whose radii are about 0.4 of each atom's shortest bond and so grow with it, are Ce 0.27 μB. DFT often gives a metal weak moments that the real one lacks, so these may not be real.", "This is the lowest state found from ten collinear starts. On the structure relaxed from parallel spins, rougher runs with fewer k-points give the states these energies in meV per Ce: parallel, 0; no moments, +0.9. With each relaxed and with the full k-points, the best other state lies 0.7 meV per Ce higher.", "Band gap (LDA): none, so it is a metal. The density of states at the Fermi level, averaged over about 0.1 eV, is 2.38 per eV per atom. Its spin polarisation is 37%, in favour of the majority spin."]}, "run_times": {"this_calculation": ["LDA single point, 14 runs: from 3 s (4 atoms, 420 k-points, light settings) to 3.0 min (8 atoms, 210 k-points, spin-polarised, light settings) on 4 vCPUs, summing to 15 min.", "LDA single point, 2 runs (8 atoms, 210 k-points, spin-polarised, light settings): 47 s to 2.8 min each on 16 vCPUs.", "LDA relaxation, 2 runs (4 atoms, 480 k-points, spin-polarised): 2.2 min (7 steps) and 3.2 min (8 steps) on 4 vCPUs (Intel Xeon).", "LDA relaxation, 3 runs (4 atoms, 2,376 k-points, 7 steps): from 42 s to 1.7 min (spin-polarised) on 16 vCPUs (AMD EPYC), summing to 4.0 min.", "LDA single point with band energies (4 atoms, 2,376 k-points, bands at 401 k-points, spin-polarised): 43 s on 16 vCPUs (AMD EPYC).", "Together these used 3.6 vCPU-hours."]}}